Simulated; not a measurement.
{"film": "amorphous Ga–Zn oxide (Ga:Zn = 2:1)", "defect": "one H in an oxygen vacancy", "method": "Plane-wave PAW DFT in VASP 6.6.1, with the potentials In_d, Ga_d_GW, Zn, O and H, at 450 eV, in a periodic amorphous cell of about 72 metal atoms, made self-consistent at the one k-point (¼, ¼, ¼). Each run begins with a rough one in PBEsol, which in a charged cell gives a BRMIX warning, as it starts from neutral atoms. Every run is a single point at a structure that r²SCAN relaxed in our DFT code, in a cell that a learned potential had quenched. A defect's structure is a minimum from a search about one site. It needn't be the lowest there, nor its charge the stable one. The cell has one defect for about 100 O, and a uniform background cancels any charge. Its O are matched to the perfect film's by the least movement, which also names any vacant site, and a distance from the defect is from the nearest of that site and its H. r²SCAN and LAK are meta-GGAs, and HSE06 is a screened hybrid. A shift is a core electron's binding energy, as XPS sees it, less its element's mean in the perfect cell. An initial-state shift has no hole, and is that of the depth of r²SCAN's 1s level, for the metals too. A shift with the hole comes from the cost in total energy of taking an electron from one atom's O 1s, In 3d, Ga 2p or Zn 2p shell and out of the cell, while the valence electrons relax, without spin, and the atoms and the other core electrons are held. That cost less the 1s level's depth is set against its mean over eight O, or two atoms of that metal, drawn at random from the perfect cell, and the difference is added to the initial-state shift. A defect's cell is aligned with the perfect one on the levels of the half of the atoms that lie furthest from the defect. The atoms described are any hydroxyl's O, the nearest metal to any H on metal and, where electrons are trapped, the nearby metal or pair of metals whose spheres gain most s electrons in r²SCAN. Beside an H, those must also match the metals that hold the electrons in our DFT code. If that leaves no O or no metal, the most changed one is added, which is that within 4 Å whose 1s level the defect moves most, up or down. In, Ga and Zn count as bonded to O within 2.65, 2.35 and 2.5 Å, and to H within 2.45, 2.2 and 2.25, and H to O within 1.3.", "film's_making": "The film is modelled by 8 cubic, periodic and stoichiometric cells of 168 atoms, with no surface and no hydrogen of their own. A learned potential cooled each from a melt, at 10 K/ps from 1,900 to 700 K, at no pressure. r²SCAN relaxed the cells to zero pressure, though a cube keeps a shear stress of about 1 GPa, and aged them: it put a vacancy (neutral, and +2) or a proton at each O, or a hydride beside each metal atom, relaxed, undid that and relaxed again, and kept any form that was over 0.04 eV lower with no O–O or metal–metal bond. A wider search can still find lower ones. A sputtered or ALD film isn't made so, and its structure may differ.", "known_errors": "An initial-state shift can have the wrong sign beside a defect: in our first 450 or so defects, r²SCAN's hole added 0.4 to 1.0 eV at a hydroxyl, and took 0.3 to 1.0 eV from a metal with trapped electrons, 0.2 ± 0.1 from a hydride's metal and 0.1 ± 0.2 from an O beside a vacancy. Beside a charged defect that was alone, with no free carriers, the shifts would be roughly 0.2 eV higher for each positive charge and lower for each negative one, which can be 100% of them, and that isn't added. The few drawn atoms leave the zero of the shifts with a hole unsure by about 0.04 eV, or 8% of a shift of 0.5 eV. In five defects' cells, a cutoff of 600 eV or four k-points moved r²SCAN's shifts by at most 0.01 eV, or 2% of their mean size. Between gases, such shifts were within about 5% of those of PySCF with all electrons, though each metal had only two or three gases. No larger cell was tried, and no second code has repeated a film.", "lab_check": "Against hydroxyls' measured O 1s shifts in eight crystalline hydroxides and oxyhydroxides, r²SCAN's were 14% (0.16 eV) off on average, mostly too small, which passes our bar of 25%. LAK's and HSE06's were 12% off. In amorphous InGaZnO₄, ZnGa₂O₄ and ZnAl₂O₄, seven separations of O 1s from a metal's line, less the same in that metal's own oxide, were 92% (0.23 eV) off in r²SCAN, which misses that bar, though the sources themselves scatter by 0.1 to 0.3 eV. The shifts of metal–metal bonds in GaSe and InSe had the right sign and were 33% too small, but are too few for a test. No shift at a vacancy or a hydride was checked.", "series": "XPS shifts: single H atoms in oxygen vacancies in amorphous Ga–Zn oxide (Ga:Zn = 2:1)", "cell": {"name": "cell 7, site 136", "atoms_with_no_defect": "Ga48 Zn24 O96", "side_Å": 12.9, "film's_density_g/cm³": 5.08}, "charge": "+1", "hydrogen_is": "H on metal", "metals_about_the_vacant_site_in_the_perfect_film": "Ga2Zn", "atoms_within_4_Å_of_the_defect_or_described_below,_by_their_numbers_in_this_cell,_xyz_in_Å": "the vacant site: -0.35 -0.14 0.26; H 167: 0.00 0.00 0.00; Ga 24: 0.86 -0.93 0.95; Ga 33: 0.48 0.37 -1.90; O 109: -2.55 0.23 0.40; Zn 66: -1.56 1.39 1.59; O 160: 1.62 1.63 -1.25; O 142: 0.76 -2.52 -0.04; O 124: -0.49 2.58 0.43; O 76: 2.48 0.05 1.23; O 153: -1.31 0.73 -2.38; O 73: 0.35 -1.50 2.64; O 165: 1.19 -1.18 -2.47; Ga 47: -2.74 1.05 -1.23; Ga 20: -3.12 -1.48 0.76; O 131: 0.05 1.67 2.79; Ga 32: 2.68 1.65 0.20; O 129: -2.17 -2.64 1.84; Ga 0: -1.37 -1.56 3.36; O 80: -3.06 -2.14 -0.94; Ga 15: 0.87 -2.89 -1.93; Ga 12: 0.63 3.11 1.75; O 146: -2.75 -0.37 3.16; Zn 56: -0.97 3.60 -1.11", "atoms": [{"line": "O 1s of atom 109", "is": "the most changed O within 4 Å", "neighbours_(and_how_many_O_each_metal_has)": "Ga at 1.83 Å (4 O), Ga at 1.84 Å (4 O), Zn at 1.94 Å (4 O)", "from_the_defect_Å": 2.24, "in_the_perfect_film": "Ga at 1.82 Å (4 O), Ga at 1.83 Å (4 O), Zn at 2.01 Å (5 O)", "moved_from_there_Å": 0.43, "initial-state_shift_in_r²SCAN_eV": 0.31, "of_which_the_change_from_the_perfect_film_eV": 0.46, "shift_with_the_hole_eV": {"r²SCAN": 0.36, "LAK": 0.37, "HSE06": 0.36}}, {"line": "Ga 2p of atom 24", "is": "the nearest metal to an H on metal", "neighbours": "O at 1.85, 1.88 and 1.92 Å; H at 1.59 Å; nearest metal Ga at 3.16 Å", "from_the_defect_Å": 1.59, "in_the_perfect_film": "O at 1.80, 1.84, 1.89 and 1.90 Å; nearest metal Ga at 2.97 Å", "moved_from_there_Å": 0.2, "initial-state_shift_in_r²SCAN_eV": 0.74, "of_which_the_change_from_the_perfect_film_eV": 0.61, "shift_with_the_hole_eV": {"r²SCAN": 0.56, "LAK": 0.6, "HSE06": 0.57}}], "other_atoms_within_4_Å": {"columns": "the atom (and its neighbours), its distance from the defect in Å, its initial-state shift in r²SCAN, and the change in that from the perfect film, in eV", "rows": ["Ga 33 (4 O and 1 H, was 4 O) 1.99 0.10 0.42", "Zn 66 (4 O, was 5 O) 2.37 -0.23 0.44", "O 160 (Ga2Zn) 2.62 -0.21 0.04", "O 142 (Ga3) 2.64 0.45 0.09", "O 124 (GaZn2) 2.66 -1.18 0.20", "O 76 (Ga3) 2.77 0.89 0.19", "O 153 (Ga3) 2.82 0.62 0.14", "O 73 (Ga2Zn) 2.83 0.50 0.15", "O 165 (Ga2Zn) 2.98 -0.49 0.04", "Ga 47 (4 O) 3.06 0.20 0.12", "Ga 20 (4 O) 3.12 0.30 0.04", "O 131 (Ga2Zn) 3.14 -0.46 0.18", "Ga 32 (4 O) 3.15 -0.10 0.02", "O 129 (Ga3) 3.48 0.53 -0.05", "Ga 0 (4 O) 3.56 0.36 0.04", "O 80 (Ga2Zn) 3.58 0.30 0.04", "Ga 15 (4 O) 3.59 -0.20 -0.06", "Ga 12 (4 O) 3.62 -0.38 0.12", "O 146 (Ga2) 3.78 0.05 0.02", "Zn 56 (4 O) 3.89 -0.38 0.21"]}, "initial-state_shifts_in_r²SCAN_of_the_cell's_95_O": {"mean_change_from_the_perfect_film_of_the_12_within_4_Å_eV": 0.13, "greatest_eV": {"here": 1.18, "at_the_same_sites_in_the_perfect_film": 1.2}, "number_over_+0.8_eV": {"here": 5, "at_the_same_sites_in_the_perfect_film": 4}}, "rough_addition_to_the_shifts_beside_the_defect_if_it_were_alone,_with_no_background_or_free_carriers,_as_a_point_charge_in_the_film's_calculated_static_permittivity_eV": 0.25, "mean_seconds_for_one_hole_on_16_vCPUs,_with_the_last_two_starting_from_r²SCAN's_orbitals": {"the start in PBEsol": 311, "r²SCAN": 482, "LAK": 470, "HSE06": 3856}, "run_times": ["r²SCAN ground state, with core levels and field gradients, in VASP, 2 runs (168 atoms): 481 to 568 s each on 16 vCPUs (AMD EPYC, Intel Xeon).", "single points with a core hole in r²SCAN, then LAK, then HSE06, in VASP, 2 runs (168 atoms): 4,504 to 5,737 s each on 16 vCPUs (AMD EPYC).", "LAK ground state, with core levels and field gradients, in VASP (168 atoms): 752 s on 16 vCPUs (AMD EPYC).", "HSE06 ground state, with core levels and field gradients, in VASP (168 atoms): 4,138 s on 16 vCPUs (AMD EPYC)."]}